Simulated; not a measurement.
{"formula": "Li3VO4", "space_group": "Pmn2_1", "property": "spontaneous polarisation and its reversal", "method": {"name": "r²SCAN, by the Berry phase along a path from a relaxed non-polar structure, at 0 K", "program": "The DFT code, with our own scripts for that structure, the path, the branch and the barrier", "known_error": "In our tests on 22 ferroelectric phases, the polarisation at 0 K was typically 28% from the one measured at finite temperature and usually too high, by half or more in all five with barriers under 5 meV per atom. At worst it was 6.6 times the measured one in SrBi₂Ta₂O₉ and 3.5 times in Sn₂P₂S₆, or 1.9 and 2.3 times other published values, which we took up only after seeing those misses. No measurement tests the barrier or the field."}, "notes": ["The polarisation is the change from the reference, a non-polar structure halfway to the reversed crystal, on the one branch that the Berry phase follows over 7 points of a path from there to the crystal, which are interpolated and not relaxed. It is the charge that this route carries, and one that moves other atoms, or turns whole molecules, can give another size or the opposite sign.", "The reference was relaxed with its symmetry held, and is given with its own axes, origin and order of sites.", "The shifts of the crystal's sites run from the reference to the crystal, and are measured from the mean of the O atoms.", "The reference is the top of the path. Another route could be easier.", "The ideal field comes from the path's steepest slope of the energy against the polarisation, with the whole crystal turning over at once. Real crystals switch at far lower fields, by moving the walls between domains, if they don't break down first.", "Of five far references that were found, DFT was given only the two that a learned potential, PET-OMat, chose after relaxing each itself. No value here is the potential's.", "The remaining notes are on the crystal's structure and ground state.", "In a chromate or an alkali metal's vanadate, the gap in r²SCAN can be too wide, as four were by 15 to 23% in our tests."], "caution": "Some of these results are doubtful; see the notes after them.", "values": {"spontaneous_polarisation_μC_per_cm2": 89.3, "switching_barrier_upper_bound_meV_per_atom": 77.7, "polar_well_depth_upper_bound_meV_per_atom": 77.7, "ideal_switching_field_upper_bound_MV_per_cm": 32.4, "its_components_along_the_axes_μC_per_cm2": {"c": -89.3}, "quanta_between_branches_μC_per_cm2": {"c": 47.1}, "shifts_along_the_polarisation_Å": {"Li1": 0.55, "Li2": 0.55, "V": 0.59, "O1": 0.06, "O2": -0.16, "O3": 0.05}, "reference_band_gap_eV": 2.43, "reference_energy_above_the_crystal_meV_per_atom": 77.7, "reference_structure": {"space_group": "Pmmn", "origin_choice": 2, "cell": {"a": 3.956, "b": 6.701, "c": 5.734}, "sites": [["Li", "2a", 0.25, 0.25, 0.1688], ["Li", "4e", 0.25, 0.5054, 0.6683], ["V", "2b", 0.25, 0.75, 0.1687], ["O", "2a", 0.25, 0.25, 0.8306], ["O", "2b", 0.25, 0.75, 0.8672], ["O", "4e", 0.25, 0.5277, 0.32]]}}, "structure": {"cell": {"a": 6.286, "b": 5.413, "c": 4.923}, "sites": [["Li", "2a", 0, 0.1675, 0], ["Li", "4b", 0.2475, 0.3322, 0.4996], ["V", "2a", 0, 0.8303, 0.4907], ["O", "2a", 0, 0.1313, 0.5988], ["O", "2a", 0, 0.8274, 0.1436], ["O", "4b", 0.2247, 0.6802, 0.6005]], "relaxed_in": "r²SCAN", "starting_structure": "a measured one from the Crystallography Open Database"}, "ground_state": {"method": "r²SCAN", "program": "dft", "energy_above_hull_meV_per_atom": 0, "magnetic_order": "none"}, "notes_on_the_results": {"notes": ["The path has a gap at every point that was calculated.", "The search went on to far references, which take a large shear, or a shift of over 1.2 Å for some atom or 0.56 Å as a root mean square. Their paths' values are printed only for comparison, since a real crystal may well not switch by so long a route.", "A far one, in space group Pmna, lies 331 meV per atom above the crystal. Its unrelaxed path's barrier is 361 meV per atom, and it carries 52.0 μC/cm².", "A far one, in space group P-1, lies 115 meV per atom above the crystal. Its unrelaxed path's barrier is 532 meV per atom, and it carries 99.1 μC/cm²."]}, "run_times": {"this_property": ["r²SCAN relaxation, 4 runs (16 atoms): from 8 s (60 k-points, 2 steps) to 27 s (72 k-points, 12 steps) on 4 vCPUs (AMD EPYC), summing to 63 s.", "r²SCAN relaxation, 2 runs (16 atoms): 5 s (75 k-points, 2 steps) and 17 s (60 k-points, 15 steps) on 16 vCPUs (AMD EPYC).", "r²SCAN single point, 2 runs (16 atoms): 13 s (250 k-points) and 16 s (240 k-points) on 4 vCPUs (AMD EPYC).", "r²SCAN single point (16 atoms, 336 k-points): 12 s on 16 vCPUs (AMD EPYC).", "r²SCAN single point with band energies, 3 runs (16 atoms): from 7 s (60 k-points, bands at 106 k-points) to 11 s (72 k-points, bands at 96 k-points) on 16 vCPUs (AMD EPYC), summing to 26 s.", "r²SCAN single point with band energies, 4 runs (16 atoms): from 9 s (72 k-points, bands at 16 k-points) to 12 s (75 k-points, bands at 49 k-points) on 4 vCPUs (AMD EPYC), summing to 42 s.", "r²SCAN single point with Berry-phase polarisation, 14 runs (16 atoms): from 41 s (324 k-points) to 79 s (448 k-points) on 4 vCPUs (AMD EPYC), summing to 15 min.", "r²SCAN single point with Berry-phase polarisation, 15 runs (16 atoms): from 19 s (294 k-points) to 55 s (448 k-points) on 16 vCPUs, summing to 7.7 min.", "The learned potential PET-OMat, screening of polarisation-switching paths (16 atoms, 5 paths): 25 s on 4 vCPUs (Intel Xeon).", "Together these used 3.5 vCPU-hours."]}}